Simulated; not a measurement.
{"material": "amorphous Hf₃₇Ta₃₁Al₂₅Zr₇ oxide", "nominal_atomic_percent": {"Al": 8.25, "Hf": 12.21, "O": 67.0, "Ta": 10.23, "Zr": 2.31}, "how_its_cells_were_made": "The learned potential PET-MAD-S 1.6 cooled 6 melts of about 98 atoms (starting temperature 4300 to 4500 K) at 95 to 98 K/ps, with its pressure corrected to DFT's, to 45% of their starting temperature, and then to 300 K in a few ps. VASP, in r²SCAN+rVV10 without spin, then relaxed each glass's atoms and volume at 0 K. Springs kept the hot anions from pairing. So fast a quench leaves more disorder than a real glass has, and the composition may really crystallise or unmix.", "cells": 6, "density": {"method": "The volume that VASP's r²SCAN+rVV10 gave after the learned potential's quench.", "known_error": "It was 4% from the measured density (root mean square) in 45 oxide glasses and dense films.", "g_per_cm3": 7.27}, "thermal_conductivity": {"method": "Calculated by the harmonic theory of Allen and Feldman, in r²SCAN+rVV10 without spin, by our plane-wave PAW DFT code. That relaxed each cell's atoms again at its volume, to 0.003 eV/Å, and found its force constants by perturbation theory, at 500 eV and Γ. They were interpolated to 4×4×4 wavevectors, with the long-ranged forces of the Born charges. A mode's diffusivity sums its couplings to the others by the heat flux, and we gave that sum's delta function a Gaussian's standard deviation of 1.2 to 1.3 meV, which is four spacings of the lower half of the modes. The modes have Bose–Einstein statistics, and the structure is frozen at every temperature. Anharmonicity, the long free paths of sound waves, any electrons' heat and a film's interfaces are left out.", "known_error": "It usually reads low, and it failed its check on films. For about 55 bulk oxide glasses at room temperature, it gave a median 0.8 of the measured value, and 0.65 to 1.1 for eight in ten. About a quarter of those were measured as diffusivities, which we multiplied by our own heat capacities. For 19 oxide and nitride films the median was 0.8 too, but that range was 0.5 to 1.6, and it predicted the changes between one laboratory's films no better than assuming none. In–Zn and In–Ga–Zn oxides read 0.45 to 0.75, and no oxide of Hf or Zr could be checked. Other temperatures are nearly unchecked, and the cold values can be much lower still, as Si₃N₄'s was at 100 K.", "numerical_tests": "In tests on three to fourteen oxide cells each, other k-points, a higher cutoff or HSE06 moved the value at 300 K by under 2%. Twice the atoms moved Al₂O₃'s by 2%, and SiO₂'s by −1 ± 8%. VASP's force constants, with our own sum, agreed within 3% in two cells.", "cautions": ["Some of these results are doubtful; see the notes after them."], "at_300_k_w_per_m_k": 0.775, "its_standard_error_over_the_cells": 0.03, "by_cell_at_300_k_w_per_m_k": {"1": 0.775, "2": 0.867, "3": 0.739, "4": 0.721, "5": 0.708, "6": 0.838}, "thermal_diffusivity_at_300_k_mm2_per_s": 0.326, "by_temperature_w_per_m_k": {"100 K": 0.373, "150 K": 0.519, "200 K": 0.63, "250 K": 0.713, "300 K": 0.775, "400 K": 0.855, "500 K": 0.901, "600 K": 0.929}, "notes_on_the_results": {"cautions": ["In cell 1, some interpolated modes away from Γ are imaginary, and are left out."]}}, "minimum_thermal_conductivity": {"method": "Cahill and Pohl's formula, for comparison, with the speeds of sound from Voigt's averages of VASP's r²SCAN+rVV10 elastic constants. For those a learned potential proposed how the ions follow a strain.", "known_error": "For about 75 oxides and nitrides, the value at 300 K was a median 1.0 times the measured one, and 0.7 to 1.6 for eight in ten. Such cells' Young's moduli average about a fifth under the measured ones, so the speeds are probably a tenth low.", "longitudinal_and_transverse_speeds_km_per_s": [4.81, 2.55], "at_300_k_w_per_m_k": 0.91, "at_high_temperature_w_per_m_k": 1.0}, "thermodynamics": {"method": "Our harmonic sums over the same r²SCAN+rVV10 modes of our DFT code, at constant volume.", "known_error": "They weren't checked against measurements. They leave out anharmonicity, expansion, the glass transition and the configurational entropy.", "heat_capacity_j_per_g_k": {"100 K": 0.132, "150 K": 0.199, "200 K": 0.253, "250 K": 0.295, "300 K": 0.327, "400 K": 0.369, "500 K": 0.394, "600 K": 0.409}, "vibrational_entropy_at_300_k_j_per_k_and_mole_of_atoms": 18.9, "zero_point_energy_mev_per_atom": 73.9}, "vibrations": {"method": "Our sums over the same harmonic r²SCAN+rVV10 modes and Allen–Feldman diffusivities of our DFT code, with the cells pooled. A participation ratio is 1 where all atoms share a mode's energy equally.", "known_error": "They weren't checked against measurements. In four cells of various glasses, VASP's wavenumbers agreed within about 5 cm⁻¹ (root mean square). So small a cell describes the lowest band poorly, and overstates a localised mode's participation ratio.", "columns": ["per cent of the modes", "their mean diffusivity in mm²/s", "per cent of the conductivity at 300 K", "their mean participation ratio at Γ", "per cent of the infrared intensity at Γ, by the Born charges of every cell"], "by_wavenumber_per_cm": {"0 to 100": [9.2, 0.53, 20.4, 0.21, 0.7], "100 to 200": [16.6, 0.354, 23.8, 0.3, 4.3], "200 to 300": [15.3, 0.301, 17.2, 0.39, 12.5], "300 to 400": [13.6, 0.293, 13.4, 0.37, 16.8], "400 to 500": [13.0, 0.265, 10.1, 0.33, 16.2], "500 to 600": [10.5, 0.243, 6.3, 0.26, 17.1], "600 to 700": [8.1, 0.264, 4.3, 0.25, 16.5], "700 to 800": [6.3, 0.281, 2.8, 0.23, 7.8], "800 to 900": [4.8, 0.228, 1.4, 0.16, 5.1], "900 to 1000": [2.5, 0.135, 0.3, 0.07, 2.8], "1000 to 1100": [0.2, 0.015, 0.0, 0.03, 0.2]}}, "dielectric_response": {"method": "Perturbation theory in r²SCAN+rVV10 by our DFT code, on a shifted 2×2×2 mesh, with the ions' part from the harmonic modes at Γ. One soft mode can dominate that part in a cell, so these are medians over every cell.", "known_error": "These weren't themselves checked against measurements. In 356 oxide cells both constants were a median 2% above those of a method in VASP, whose static constant erred by about 25% against measured oxides. That one was 1.6 to 1.8 times too high for five of nine films with much La or Zr, and only 0.4 to 0.6 of the four highest measured constants, those of Nb₂O₅, SrTa₂O₆, LaLuO₃ and a bismuth borate.", "electronic_dielectric_constant": 3.92, "static_dielectric_constant": 15.7, "mean_born_charges_e": {"Al": 3.14, "Hf": 5.0, "O": -2.31, "Ta": 5.65, "Zr": 5.13}}, "run_times": ["r²SCAN+rVV10 relaxation, perturbation theory with a field and Allen–Feldman sums in our DFT code, 6 runs (97 to 100 atoms): 505 to 961 s each on 16 vCPUs (AMD EPYC)."]}